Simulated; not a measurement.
{"formula": "Ca4Al2Sn5", "space_group": "P2/m", "property": "relaxed structure and formation energy", "method": {"name": "r²SCAN", "program": "dft", "known_error": "On alloys and other crystals with few anions or none in our tests, it missed measured formation enthalpies by 0.05 eV per atom and volumes by 1.5% on average. Its competing phases and elements may have used any of our builds. Put on one zero, their energies agreed within 0.13 meV per atom in nine of ten, but about one magnetic run in fifty ended in another state."}, "notes": ["A learned potential took the relaxation's first steps, and DFT finished it. No distortion of lower symmetry was looked for, except any that an order of spins or orbitals brings, so the crystal may be unstable against one.", "The values with spin–orbit coupling rest on a further run, with no atom moved. All the others leave it out.", "The hull is built from a list of measured and predicted phases of these elements, in the same method. Most of those were relaxed by a learned potential and then loosely by DFT, which in a few left the potential's cell as it was.", "The states at the Fermi level are averaged over about 0.1 eV.", "A label such as Ca1 counts that element's sites, in the structure's order.", "The formation energy is relative to fcc Ca, fcc Al and grey Sn.", "Our list of phases has no other structure of this formula, so none was compared.", "r²SCAN puts grey tin, the reference for Sn, about 0.1 eV per atom too far below white tin, the metal (against the real difference in Mehl et al., arXiv:2010.07168). So a metal's formation energy can be about 0.1 eV too high for each Sn atom, as our fit to measured intermetallics also finds, with a wide scatter. That changes its energy above the hull only where elemental Sn is a competing phase."], "values": {"formation_energy_eV_per_atom": -0.486, "energy_above_hull_meV_per_atom": 76, "cohesive_energy_eV_per_atom": 3.38, "band_gap_eV": 0.0, "states_at_fermi_level_per_eV_per_atom": 0.27, "unenhanced_sommerfeld_coefficient_mJ_per_K2_per_mol_of_atoms": 0.65, "density_g_per_cm3": 4.32, "volume_Å3_per_atom": 28.25, "magnetic_order": "none", "formation_energy_with_spin_orbit_eV_per_atom": -0.487, "band_gap_with_spin_orbit_eV": 0.0, "states_at_fermi_level_with_spin_orbit_per_eV_per_atom": 0.28, "dimensions_of_bonding": 3, "is_polar": false, "nearest_neighbours_Å": {"Al–Al": 2.48, "Al–Sn": 2.66, "Sn–Sn": 2.87, "Ca–Sn": 3.32}, "neighbours": {"Ca1": "6 Sn (2 at 3.35, 2 at 3.39 and 2 at 3.59 Å) and 4 Al (2 at 3.44 and 2 at 3.47 Å)", "Ca2": "8 Sn at 3.32 to 3.48 Å and 2 Al at 3.37 Å", "Al": "1 Al at 2.48 Å, 2 Sn at 2.66 Å and 6 Ca (2 at 3.37, 2 at 3.44 and 2 at 3.47 Å)", "Sn1": "4 Sn at 3.11 Å and 4 Ca at 3.35 Å", "Sn2": "1 Al at 2.66 Å, 2 Sn at 2.94 and 3.11 Å and 6 Ca (2 at 3.34, 2 at 3.35 and 2 at 3.59 Å)", "Sn3": "1 Al at 2.66 Å, 2 Sn at 2.87 and 3.11 Å and 6 Ca (2 at 3.32, 2 at 3.39 and 2 at 3.48 Å)"}, "lowest_mixture_of_other_formulas": [{"formula": "Ca3Al2Sn3", "space_group": "Pnma", "share_of_atoms": 0.727, "formation_energy_eV_per_atom": -0.566, "structure_is_by_analogy": true}, {"formula": "CaSn2", "space_group": "R-3m", "share_of_atoms": 0.273, "formation_energy_eV_per_atom": -0.548, "structure_is_by_analogy": true}], "energy_above_that_mixture_meV_per_atom": 76}, "structure": {"cell": {"a": 7.645, "b": 4.619, "c": 8.802, "beta": 90.79}, "sites": [["Ca", "2m", 0.2397, 0, 0.3776], ["Ca", "2m", 0.2766, 0, 0.8693], ["Al", "2n", 0.4218, 0.5, 0.6227], ["Sn", "1b", 0, 0.5, 0], ["Sn", "2n", 0.0761, 0.5, 0.6543], ["Sn", "2n", 0.382, 0.5, 0.1251]], "relaxed_in": "r²SCAN", "before_relaxation": {"source": "a calculated one from the Alexandria database", "space_group": "P2/m", "cell": {"a": 7.627, "b": 4.615, "c": 8.893, "beta": 90.33}, "sites": [["Ca", "2m", 0.244, 0, 0.383], ["Ca", "2m", 0.2797, 0, 0.8676], ["Al", "2n", 0.422, 0.5, 0.6233], ["Sn", "1b", 0, 0.5, 0], ["Sn", "2n", 0.0722, 0.5, 0.6565], ["Sn", "2n", 0.3785, 0.5, 0.1261]]}}, "notes_on_the_results": {"notes": ["No moments survive from a start with parallel spins.", "Its electrons could fill whole bands, but these overlap the next by at least 1.83 eV."]}, "run_times": {"relaxation_and_ground_state": ["The learned potential PET-MAD, first guess at the structure, which DFT may not use (11 atoms): 14 s on 4 vCPUs (AMD EPYC).", "r²SCAN single point, 2 runs (11 atoms): 19 s (96 k-points, light settings) and 24 s (36 k-points, spin-polarised) on 4 vCPUs (Intel Xeon).", "r²SCAN single point, 2 runs (11 atoms): 6 s (96 k-points, spin-polarised, light settings) and 19 s (288 k-points) on 16 vCPUs.", "r²SCAN relaxation, 2 runs (11 atoms, 5 steps): 24 s (140 k-points) and 27 s (288 k-points) on 16 vCPUs (Intel Xeon).", "r²SCAN single point with band energies (11 atoms, 144 k-points, bands at 218 k-points): 21 s on 16 vCPUs (Intel Xeon).", "r²SCAN single point with density of states (11 atoms, 72 k-points, 576-point k-mesh for the density of states): 18 s on 16 vCPUs (Intel Xeon).", "r²SCAN+SOC single point with density of states (11 atoms, 72 k-points, 576-point k-mesh for the density of states): 44 s on 16 vCPUs (Intel Xeon).", "Together these used 46 vCPU-minutes."]}}